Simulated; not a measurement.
{"formula": "LaCo2As2", "space_group": "P4/nmm", "property": "magnetic moments under pressure", "method": {"name": "r²SCAN, from cells of slightly less and more volume with the shape and atoms relaxed, at 0 K", "program": "dft", "known_error": "In our tests of r²SCAN on three strongly magnetic metals, the net moment's fall with pressure was within 12% of the measured one in two of them, but three times too small in YFe₂, and in 29 crystals whose d ln m/d ln V was 1 or more, another meta-GGA found no magnetic order in half, and typically differed by a factor of two in the rest."}, "notes": ["The remaining notes are on the crystal's structure and ground state.", "r²SCAN puts the magnetic metals Cr, Fe and Co too low in energy beside many of their compounds, so one that has been made can seem unstable, most of all where that element is among its competing phases.", "r²SCAN can give a metal moments that are too large, or that the real one lacks, and can choose the wrong order."], "caution": "Some of these results are doubtful; see the notes after them.", "values": {"log_moment_slope_with_log_volume": 2.55, "hydrostatic_bulk_modulus_GPa": 127}, "structure": {"origin_choice": 2, "cell": {"a": 4.212, "c": 9.411}, "sites": [["La", "2c", 0.25, 0.25, 0.2511], ["Co", "2a", 0.75, 0.25, 0], ["Co", "2c", 0.25, 0.25, 0.6111], ["As", "2b", 0.75, 0.25, 0.5], ["As", "2c", 0.25, 0.25, 0.8705]], "relaxed_in": "r²SCAN", "starting_structure": "a calculated one from the Open Quantum Materials Database"}, "ground_state": {"method": "r²SCAN", "program": "dft", "energy_above_hull_meV_per_atom": 85, "magnetic_order": "ferromagnetic", "kind_of_order_is_decided_in_this_method": false}, "notes_on_the_results": {"notes": ["With 2% less and more volume (steps of 0.02 in ln V), and the shape and atoms relaxed, in the same magnetic order, the pressure changes by +2.67 and −2.41 GPa, which is a bulk modulus of 127 GPa. Each 1% of volume changes a by 0.34% and c by 0.33%.", "The integral of the spin density's size, which is 0.29 μB per atom, changes by −4.89% when squeezed and by +5.31% when stretched, so d ln m/d ln V is 2.55. The net moment changes by −0.037 and +0.041 μB per formula unit.", "Its elastic constants didn't settle whether the structure is mechanically stable, and these results are for it with its symmetry kept.", "The remaining notes are on the crystal's structure and ground state.", "Another structure of this formula, one from the Materials Project in space group I4/mmm, lies 26 meV per atom below the crystal.", "The magnetic order is undecided, since the lowest states are too close to rank with confidence."]}, "run_times": {"this_property": ["r²SCAN relaxation in a fixed cell, 5 runs (10 atoms, 576 k-points, spin-polarised): from 15 s (1 step) to 36 s (4 steps) on 16 vCPUs (AMD EPYC), summing to 2.0 min."]}}